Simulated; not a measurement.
{"formula": "K2MoO2(P2O7)", "space_group": "C2/c", "property": "lattice thermal conductivity", "of": {"temperature_K": 300}, "method": {"name": "the phonons' Boltzmann equation with three-phonon, four-phonon and isotope scattering, and wave-like tunnelling between branches, on forces from r²SCAN", "program": "The DFT code, phono3py 4.13 and FourPhonon 1.3, with our own scripts for the force constants", "known_error": "In our test of r²SCAN near 300 K on 7 crystals with such strongly damped phonons, it was typically a factor of 1.4 from the measured value, and mostly too low."}, "notes": ["The conductivity is a mean over directions, for the perfect lattice as it is at 0 K, whether or not that survives to this temperature.", "The force constants were fitted to the forces in 70 randomly displaced supercells, with Born charges found by perturbation theory with r²SCAN.", "The strongest bonds set the cubic forces' share, which says little of a loosely held atom.", "The carriers' medians are weighted by the heat that each mode carries, and that of the free path needn't be the product of the other two. These medians follow whichever modes still carry the heat, so more scattering can raise them.", "The carriers' speed along a direction is only its part that way, and the figures that name no direction are of the mean.", "Branches are counted from the lowest at each wavevector.", "The phonons' mesh has 90 wavevectors, and a listed mode's share of the heat is that of all its equivalent wavevectors together. The modes nearest Γ also stand for the longer waves that the mesh misses, so their shares, and those of the lowest frequencies, depend on the mesh. The four-phonon rates are sampled at random, so the lifetime and share of a mode that is scattered mostly that way can be far off.", "Tunnelling between branches is in the conductivity, and is left out of the shares of the heat and of the medians.", "An element's sites are numbered in the order in which the structure lists them.", "Wavevectors q are in the reciprocal axes of the conventional cell.", "The remaining notes are on the crystal's structure and ground state.", "In a wide-gap oxide of Ti, V, Nb, Ta, Mo or W, the gap in r²SCAN is typically 0 to 15% below the measured edge of absorption, by our tests."], "caution": "Some of these results are doubtful; see the notes after them.", "values": {"conductivity_W_per_m_K": 0.8, "conductivity_by_axis_W_per_m_K": {"a": 0.63, "b": 0.59, "c": 1.2}, "isotopically_pure_conductivity_W_per_m_K": 0.8, "conductivity_in_100_nm_grains_W_per_m_K": 0.75, "conductivity_by_axis_within_one_100_nm_grain_W_per_m_K": {"a": 0.59, "b": 0.54, "c": 1.1}, "frequency_below_which_heat_is_carried_in_100_nm_grains_cm-1": {"50%": 41, "90%": 247}, "percent_of_heat_by_the_lowest_three_branches_in_100_nm_grains": 51, "lattice_thermal_diffusivity_mm2_per_s": 0.42, "isochoric_heat_capacity_MJ_per_m3_K": 1.9, "heat_carriers": {"median_free_path_nm": 9.2, "median_speed_km_per_s": 1.9, "median_lifetime_ps": 3.4, "percent_of_heat_capacity_that_carries_half_the_heat": 0.59}, "heat_carriers_along_the_best_direction": {"median_speed_km_per_s": 1.7, "median_lifetime_ps": 3.0, "percent_of_heat_capacity_that_carries_half_the_heat": 0.4}, "heat_carriers_along_the_worst_direction": {"median_speed_km_per_s": 1.6, "median_lifetime_ps": 4.6, "percent_of_heat_capacity_that_carries_half_the_heat": 0.21}, "frequency_below_which_heat_is_carried_cm-1": {"50%": 40, "90%": 221}, "percent_of_heat_by_frequency_cm-1": {"0 to 50": 71, "50 to 100": 12, "100 to 150": 4, "150 to 200": 2, "200 to 250": 2, "250 to 300": 1, "300 to 350": 2, "350 to 400": 0, "400 to 450": 0, "over 450": 5}, "percent_of_heat_by_branch": {"1": 16, "2": 20, "3": 17, "4": 8, "5": 13, "6": 1, "7 to 168": 24}, "modes_that_carry_the_most_heat": [{"branch": 5, "at": "q = (0, 0, 1/3)", "equivalent_wavevectors": 2, "frequency_cm-1": 40, "speed_km_per_s": 5.1, "lifetime_ps": 5.0, "percent_of_heat": 5.5}, {"branch": 5, "at": "q = (0, 1/5, 1/3)", "equivalent_wavevectors": 4, "frequency_cm-1": 44, "speed_km_per_s": 4.0, "lifetime_ps": 3.4, "percent_of_heat": 4.3}, {"branch": 2, "at": "q = (0, 1/5, 0)", "equivalent_wavevectors": 2, "frequency_cm-1": 18, "speed_km_per_s": 2.2, "lifetime_ps": 16, "percent_of_heat": 3.6}, {"branch": 2, "at": "q = (1/3, 0, 0)", "equivalent_wavevectors": 2, "frequency_cm-1": 18, "speed_km_per_s": 2.0, "lifetime_ps": 17, "percent_of_heat": 3.1}, {"branch": 3, "at": "q = (0, 1/5, 0)", "equivalent_wavevectors": 2, "frequency_cm-1": 30, "speed_km_per_s": 3.3, "lifetime_ps": 5.7, "percent_of_heat": 3.0}, {"branch": 3, "at": "q = (1/3, 1/5, 0)", "equivalent_wavevectors": 4, "frequency_cm-1": 41, "speed_km_per_s": 2.9, "lifetime_ps": 4.5, "percent_of_heat": 2.9}, {"branch": 3, "at": "q = (1/3, 0, 0)", "equivalent_wavevectors": 2, "frequency_cm-1": 32, "speed_km_per_s": 3.3, "lifetime_ps": 5.7, "percent_of_heat": 2.9}, {"branch": 1, "at": "q = (0, 0, 1/3)", "equivalent_wavevectors": 2, "frequency_cm-1": 13, "speed_km_per_s": 1.9, "lifetime_ps": 19, "percent_of_heat": 2.8}], "heat_capacity_weighted_anharmonic_linewidth_percent_of_frequency": 4.4, "cubic_forces_at_classical_thermal_displacements_percent_of_harmonic": 14, "four_phonon_percent_of_heat_carrying_phonons_scattering": 24, "tunnelling_percent_of_conductivity": 44}, "structure": {"cell": {"a": 13.75, "b": 8.017, "c": 15.513, "beta": 98.81}, "sites": [["K", "8f", 0.1431, 0.0838, 0.4755], ["K", "8f", 0.1458, 0.1634, 0.7381], ["Mo", "8f", 0.1155, 0.3546, 0.136], ["P", "8f", 0.0375, 0.3018, 0.9237], ["P", "8f", 0.1289, 0.4182, 0.3448], ["O", "8f", 0.0267, 0.1493, 0.8681], ["O", "8f", 0.0369, 0.3201, 0.3552], ["O", "8f", 0.0533, 0.4113, 0.5824], ["O", "8f", 0.0723, 0.2496, 0.0198], ["O", "8f", 0.1227, 0.4823, 0.2493], ["O", "8f", 0.1276, 0.4109, 0.8994], ["O", "8f", 0.148, 0.1719, 0.1884], ["O", "8f", 0.2229, 0.3327, 0.379], ["O", "8f", 0.2251, 0.4271, 0.1121]], "relaxed_in": "r²SCAN", "starting_structure": "a measured one from the Crystallography Open Database"}, "ground_state": {"method": "r²SCAN", "program": "dft", "energy_above_hull_meV_per_atom": 0, "magnetic_order": "none"}, "notes_on_the_results": {"notes": ["The conductivity would be 22% higher without four-phonon scattering, and unchanged in the relaxation-time approximation.", "Our own correction for the longest sound waves, which phono3py's mesh samples poorly, gives 11% of the conductivity.", "The grains' walls are taken to scatter every phonon. The conductivity in grains includes 0.35 W/(m K) of tunnelling, which was calculated again with the walls' scattering added to the modes' widths. The values by axis within one grain include tunnelling.", "Tunnelling isn't calculated again for the mean values without four-phonon scattering and with one isotope of each element, but is held at 0.35 W/(m K).", "By the fitted force constants, the lowest optical mode at Γ is 40 cm⁻¹, moving the atoms mostly along b, with 39% of its kinetic energy on O, 30% on K (19% on K2 and 11% on K1), 17% on Mo and 14% on P; and the lowest mode of the waves that double the cell, at q = (0, 0, 1/2), is 20 cm⁻¹, moving the atoms mostly along b, with 40% of its kinetic energy on O, 22% on Mo, 21% on K (11% on K1 and 10% on K2) and 17% on P. Under 40 cm⁻¹ the fit can be off by tens of cm⁻¹, and can hide a weak instability. A mode can be low because its atoms are heavy, so these shares needn't show which atom is held most loosely.", "At 300 K its phonons are strongly damped. Heat then also shifts their frequencies, which is left out, and can change the value by a third or more.", "A separate calculation of its harmonic spectrum, by frozen waves, found no imaginary mode at its own wavevectors."]}, "run_times": {"this_property": ["Drawing of randomly displaced supercells: 11 s on 4 vCPUs (AMD EPYC).", "r²SCAN single point, 74 runs: from 8 s (168 atoms, 1 k-point) to 1.8 min (280 atoms, 2 k-points) on 16 vCPUs, summing to 37 min.", "r²SCAN DFPT permittivity and Born charges with their ground state (56 atoms, 15 k-points, further k-points of its own for the field's response): 28 s on 16 vCPUs (AMD EPYC).", "phono3py and FourPhonon, phonon Boltzmann transport with three-phonon scattering and randomly sampled four-phonon processes, after a fit of force constants to given forces (56 atoms, 90 three-phonon q-points): 24 min on 32 vCPUs (Intel Xeon).", "Together these used 23 vCPU-hours."]}}